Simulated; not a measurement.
{"material": "amorphous SiO₂/largely crystalline HfO₂ with an oxide layer of 50% Dy and 50% Hg", "family": "dipole layers between amorphous silica and largely crystalline hafnia", "design": {"dopant": "Hg", "codopant": "Dy", "share": 50}, "added_cations_1e14_per_cm2": {"Dy": 3.63, "Hg": 3.63}, "method": "Learned potentials made this structure. NEP89 quenched the two films, and PET-MAD relaxed them, and then, with every mass set to 25 u, melted the middle of the stack at 5000 K, held it at 3200 K for 4.5 ps, cooled it to 1400 K in 9 ps and then to 100 K, and relaxed it. r²SCAN in our DFT code at 500 eV (PAW, Γ point, dipole correction) then relaxed it for up to 12 steps, towards 0.12 eV/Å. Atoms tagged 0 stayed where the potentials put them, and those tagged 2 moved as one body. The undoped stacks' and crystalline oxides' values were calculated beforehand in our DFT code, with the same PAW files. A threshold shift is the vacuum step of a blank, which is the same stack with a layer of HfO₂, less this stack's. The learned potential is poor for open 4f shells, so it melted Y in place of Dy, and only the DFT relaxation tells the two apart. There Dy is trivalent, with its 4f electrons held in the core, so their levels are left out of the gap.", "check_against_measurements": "This method missed its check: for six elements, differences between mean shifts were 0.32 V off, where 0.25 was allowed and predicting no change gives 0.44. That supports a large change's direction, and not its size. The other quantities are unchecked. Measured with Dy alone, in other stacks: about −0.25 V from a 1 nm cap, of which an unknown share reached the interface (Van Elshocht et al., Journal of Vacuum Science and Technology B 27, 209, 2009). No measured shift was compared for Hg.", "limits": "There is no silicon channel, gate metal or fixed charge, and the layer was put at the interface by hand. The potentials have no explicit long-range electrostatics. PET-MAD's energies favour large dipoles more than r²SCAN's do, so it probably exaggerates differences between layers. The slab's free faces can set its gap. The melt's height is fixed by an assumed volume for each oxide, which the added thickness mostly repeats.", "note": "This is one small glass. Its step scatters from glass to glass by 0.6 to 1.2 V, depending on the layer, so only the mean of many is a prediction. A state's shares are as our DFT code divides it among the atoms, and another division would give other shares.", "caution": "Some of these results are doubtful; see the notes after them.", "zero_of_the_shifts": "The blank only adds HfO₂ to HfO₂, which should shift nothing, yet its vacuum step lies 0.26 ± 0.05 V from that of the stack with no layer, for an unknown cause. So the zero of these shifts is unsure by about that much, and those from the blank were mostly more negative than the measured ones.", "r2SCAN": {"vacuum_step_hafnia_less_silica_eV": -0.101, "slab_gap_eV": 1.399, "highest_filled_state_shares": {"O": 0.95, "Si": 0.0, "Hf": 0.05, "Hg": 0.0, "Dy": 0.0}, "lowest_empty_state_shares": {"O": 0.49, "Si": 0.02, "Hf": 0.03, "Hg": 0.45, "Dy": 0.01}, "threshold_shift_V": -0.953, "largest_force_left_eV_per_angstrom": 1.044, "dopants": {"Dy": {"effective_coordination_number": 5.92, "oxygen_bond_angstrom": 2.298, "share_of_its_oxygens_on_Si": 0.22, "share_of_its_oxygens_on_Hf": 0.87}, "Hg": {"effective_coordination_number": 2.21, "oxygen_bond_angstrom": 2.089, "share_of_its_oxygens_on_Si": 0.44, "share_of_its_oxygens_on_Hf": 0.56}}, "Si_O_Si_bridges": 42, "oxygens_on_one_Si": 11, "O_O_bonds": 0}, "structure_from_the_learned_potentials": {"cell_angstrom": [10.5, 10.5, 29.0], "elements": "O Si O O O Si Si Si Si O O Si O O Si O O Si O O O Si O O O O O Si Si Si O O O O O Si O Si O Si O O O Si Si O O O Si Si O O Si O Si O O O O O O Si O O Si O O O O O O Si Hf O O Hf O Hf O Hf O O Hf O Hf O O O O O Hf Hf Hf O O Hf O O O Hf O Hf O Hf O O O O Hf Hf Hf Hf O Hf O O O Hf O O O O O Hf O Hf O O O O Hf O O O O Hf O O O O O Hf O O O O O O Hg Dy O Hg O O O Dy Hg Hg O Dy Dy O", "tags": "000101101000011110101101111000110100010111000001100111101000011001010111222211211122221111112221221122221111221112222112212122111112211121222211111111111111111111", "positions_angstrom": [[9.705, 2.914, 5.336], [5.353, 4.503, 6.746], [2.316, 9.972, 5.86], [6.308, 3.962, 10.863], [0.91, 6.389, 7.676], [7.039, 1.667, 12.831], [5.247, 5.852, 14.447], [0.956, 6.766, 6.077], [3.505, 8.406, 13.634], [6.154, 0.969, 7.942], [7.594, 1.298, 5.774], [10.492, 2.656, 8.486], [0.578, 3.699, 7.39], [8.626, 7.543, 10.539], [5.192, 3.664, 12.038], [1.668, 7.416, 9.932], [1.607, 9.955, 10.462], [9.18, 1.547, 6.112], [6.498, 8.958, 9.738], [6.654, 5.392, 6.367], [2.129, 5.571, 12.213], [1.649, 8.454, 11.131], [1.204, 1.643, 8.864], [2.486, 3.042, 15.657], [8.726, 7.256, 13.226], [3.829, 3.736, 11.223], [7.2, 0.535, 13.964], [7.882, 5.614, 7.372], [3.874, 9.891, 6.397], [2.011, 6.292, 8.862], [5.51, 2.203, 12.647], [6.291, 6.358, 9.911], [5.508, 2.968, 6.229], [2.286, 8.614, 14.714], [10.183, 0.298, 5.763], [0.75, 9.684, 6.326], [4.953, 0.424, 5.694], [7.338, 7.568, 9.541], [9.308, 1.839, 7.711], [2.359, 4.375, 11.178], [9.668, 0.154, 9.823], [1.389, 3.137, 11.493], [0.666, 5.363, 5.254], [6.073, 1.426, 6.376], [3.725, 6.947, 6.559], [9.153, 5.271, 6.528], [5.13, 4.514, 8.367], [2.126, 4.889, 9.63], [10.273, 3.16, 11.433], [10.303, 4.247, 6.069], [4.221, 5.457, 6.102], [9.882, 3.267, 9.837], [0.723, 0.117, 9.288], [8.826, 9.646, 12.116], [6.327, 4.793, 9.488], [3.804, 10.355, 7.961], [7.538, 1.196, 11.337], [2.442, 7.147, 5.623], [4.506, 8.368, 6.322], [0.769, 9.697, 7.959], [0.193, 8.203, 5.86], [9.23, 8.067, 11.97], [6.751, 6.382, 14.449], [7.91, 7.113, 8.023], [4.909, 0.551, 8.911], [2.916, 8.385, 12.099], [7.689, 4.542, 8.594], [4.697, 0.813, 10.389], [3.37, 6.848, 8.156], [4.154, 6.949, 13.952], [9.656, 4.364, 12.247], [9.01, 0.499, 11.267], [0.974, 6.623, 23.308], [0.965, 2.62, 21.74], [0.973, 5.146, 21.924], [4.472, 1.369, 23.32], [9.886, 4.018, 15.584], [2.744, 10.457, 18.573], [2.723, 5.472, 23.74], [0.924, 2.603, 19.586], [9.92, 9.189, 15.967], [7.768, 6.273, 16.96], [6.221, 4.032, 22.214], [6.223, 0.22, 23.746], [0.97, 1.366, 23.32], [7.969, 10.399, 21.926], [5.967, 9.14, 19.97], [2.66, 6.704, 19.31], [2.745, 3.906, 19.956], [1.904, 6.067, 16.174], [6.298, 4.904, 17.375], [4.35, 2.655, 19.646], [7.972, 6.622, 23.31], [4.468, 7.869, 21.732], [0.972, 10.401, 21.918], [9.563, 5.312, 17.202], [2.72, 2.662, 23.694], [7.967, 2.622, 21.734], [1.334, 1.231, 17.718], [0.638, 2.566, 16.298], [6.224, 7.912, 23.688], [7.971, 1.37, 23.318], [4.472, 10.397, 21.931], [2.722, 4.03, 22.218], [2.548, 1.373, 19.994], [5.909, 0.927, 16.319], [9.312, 1.475, 16.423], [9.873, 6.602, 15.544], [6.221, 9.284, 22.216], [9.721, 9.286, 22.204], [7.559, 1.847, 15.532], [0.942, 7.856, 19.568], [9.818, 1.452, 19.444], [4.472, 6.616, 23.315], [2.715, 7.915, 23.685], [9.714, 2.666, 23.696], [7.967, 7.872, 21.725], [0.923, 7.936, 16.124], [0.049, 6.736, 18.183], [9.723, 5.477, 23.738], [4.471, 5.146, 21.925], [6.857, 3.642, 15.88], [9.722, 7.917, 23.675], [4.438, 7.758, 19.529], [4.468, 2.618, 21.735], [2.72, 9.283, 22.21], [2.677, 9.127, 20.115], [9.816, 3.859, 20.193], [6.212, 3.469, 20.115], [4.241, 9.038, 17.955], [6.07, 10.168, 18.159], [9.723, 0.222, 23.736], [6.222, 5.47, 23.738], [8.117, 4.073, 18.154], [5.185, 6.217, 18.568], [8.149, 2.701, 19.625], [2.717, 0.22, 23.739], [4.634, 3.654, 17.933], [7.971, 5.149, 21.923], [0.974, 7.871, 21.721], [6.218, 2.663, 23.689], [9.72, 4.034, 22.219], [7.403, 1.027, 18.775], [0.748, 3.855, 17.874], [4.723, 9.473, 13.507], [7.531, 9.264, 17.192], [4.81, 5.415, 15.946], [9.956, 1.626, 11.954], [4.222, 2.01, 15.882], [8.104, 7.985, 15.452], [9.938, 9.124, 19.973], [5.607, 9.348, 11.643], [5.19, 4.685, 13.284], [1.349, 8.997, 17.853], [4.496, 1.006, 18.524], [9.434, 10.265, 18.0], [1.96, 5.482, 14.216], [1.108, 0.665, 14.042], [0.342, 8.133, 11.991], [3.028, 5.155, 17.806], [8.576, 5.007, 13.958], [7.842, 2.858, 13.614]]}, "structure_after_r2SCAN": {"cell_angstrom": [10.5, 10.5, 29.0], "elements": "O Si O O O Si Si Si Si O O Si O O Si O O Si O O O Si O O O O O Si Si Si O O O O O Si O Si O Si O O O Si Si O O O Si Si O O Si O Si O O O O O O Si O O Si O O O O O O Si Hf O O Hf O Hf O Hf O O Hf O Hf O O O O O Hf Hf Hf O O Hf O O O Hf O Hf O Hf O O O O Hf Hf Hf Hf O Hf O O O Hf O O O O O Hf O Hf O O O O Hf O O O O Hf O O O O O Hf O O O O O O Hg Dy O Hg O O O Dy Hg Hg O Dy Dy O", "tags": "000101101000011110101101111000110100010111000001100111101000011001010111222211211122221111112221221122221111221112222112212122111112211121222211111111111111111111", "positions_angstrom": [[9.705, 2.914, 5.336], [5.353, 4.503, 6.746], [2.316, 9.972, 5.86], [6.305, 3.912, 10.842], [0.91, 6.389, 7.676], [7.09, 1.673, 12.912], [5.34, 6.064, 14.349], [0.956, 6.766, 6.077], [3.636, 8.575, 13.507], [6.154, 0.969, 7.942], [7.594, 1.298, 5.774], [10.492, 2.656, 8.486], [0.578, 3.699, 7.39], [8.755, 7.508, 10.47], [5.254, 3.684, 12.088], [1.636, 7.426, 9.921], [1.657, 10.006, 10.41], [9.18, 1.547, 6.112], [6.623, 8.946, 9.723], [6.654, 5.392, 6.367], [1.992, 5.633, 12.08], [1.724, 8.518, 11.072], [1.204, 1.643, 8.864], [2.225, 2.583, 14.707], [8.903, 7.211, 13.143], [3.829, 3.785, 11.369], [7.43, 0.594, 14.065], [7.882, 5.614, 7.372], [3.874, 9.891, 6.397], [2.011, 6.292, 8.862], [5.544, 2.211, 12.726], [6.364, 6.338, 9.968], [5.508, 2.968, 6.229], [2.496, 8.892, 14.611], [10.183, 0.298, 5.763], [0.75, 9.684, 6.326], [4.953, 0.424, 5.694], [7.407, 7.534, 9.54], [9.308, 1.839, 7.711], [2.364, 4.384, 11.157], [9.667, 0.147, 9.79], [1.401, 3.127, 11.465], [0.666, 5.363, 5.254], [6.073, 1.426, 6.376], [3.725, 6.947, 6.559], [9.153, 5.271, 6.528], [5.13, 4.514, 8.367], [2.164, 4.869, 9.602], [10.297, 3.186, 11.416], [10.303, 4.247, 6.069], [4.221, 5.457, 6.102], [9.856, 3.231, 9.845], [0.735, 0.127, 9.26], [8.795, 9.61, 12.053], [6.329, 4.782, 9.485], [3.804, 10.355, 7.961], [7.541, 1.226, 11.378], [2.442, 7.147, 5.623], [4.506, 8.368, 6.322], [0.769, 9.697, 7.959], [0.193, 8.203, 5.86], [9.333, 8.046, 11.886], [6.798, 6.697, 14.256], [7.91, 7.113, 8.023], [4.909, 0.551, 8.911], [3.016, 8.478, 11.996], [7.689, 4.542, 8.594], [4.722, 0.785, 10.396], [3.37, 6.848, 8.156], [4.211, 7.066, 13.742], [9.636, 4.318, 12.267], [8.954, 0.465, 11.19], [1.198, 7.105, 22.992], [1.189, 3.103, 21.424], [1.197, 5.628, 21.608], [4.696, 1.851, 23.005], [10.042, 4.5, 15.402], [3.015, 10.921, 18.277], [2.947, 5.955, 23.424], [1.161, 3.081, 19.281], [10.241, 9.592, 15.357], [7.914, 6.584, 16.693], [6.445, 4.515, 21.898], [6.448, 0.703, 23.431], [1.194, 1.848, 23.004], [8.194, 10.882, 21.61], [6.252, 9.577, 19.632], [2.893, 7.218, 19.006], [2.928, 4.364, 19.678], [2.098, 6.398, 15.93], [6.486, 5.166, 17.33], [4.536, 3.064, 19.358], [8.196, 7.104, 22.995], [4.692, 8.352, 21.417], [1.196, 10.883, 21.603], [9.781, 5.771, 17.027], [2.944, 3.145, 23.379], [8.191, 3.105, 21.419], [1.557, 1.699, 17.442], [0.776, 2.982, 16.032], [6.448, 8.394, 23.372], [8.195, 1.853, 23.003], [4.697, 10.88, 21.616], [2.946, 4.513, 21.903], [2.765, 1.827, 19.664], [5.835, 1.192, 16.082], [9.678, 1.769, 15.936], [10.074, 7.125, 15.492], [6.445, 9.766, 21.9], [9.945, 9.769, 21.889], [7.626, 2.053, 15.653], [1.178, 8.361, 19.319], [10.01, 1.894, 19.055], [4.696, 7.099, 23.0], [2.939, 8.397, 23.37], [9.938, 3.149, 23.381], [8.191, 8.354, 21.41], [1.173, 8.241, 15.983], [0.344, 7.194, 17.96], [9.947, 5.96, 23.422], [4.695, 5.628, 21.609], [7.066, 3.913, 15.782], [9.946, 8.4, 23.36], [4.676, 8.177, 19.28], [4.692, 3.101, 21.419], [2.944, 9.766, 21.895], [2.909, 9.616, 19.789], [10.017, 4.274, 19.863], [6.44, 3.929, 19.61], [4.5, 9.423, 17.631], [6.281, 10.496, 17.832], [9.947, 0.705, 23.42], [6.446, 5.953, 23.423], [8.423, 4.504, 17.922], [5.421, 6.582, 18.446], [8.388, 3.091, 19.292], [2.941, 0.703, 23.423], [4.712, 3.968, 17.62], [8.195, 5.632, 21.607], [1.198, 8.354, 21.406], [6.443, 3.146, 23.374], [9.944, 4.517, 21.904], [7.676, 1.575, 17.972], [1.102, 4.314, 17.55], [4.86, 9.623, 13.386], [7.882, 9.698, 16.883], [4.967, 5.753, 15.883], [9.999, 1.552, 11.928], [4.076, 1.871, 15.299], [8.191, 8.218, 15.192], [10.146, 9.608, 19.654], [5.741, 9.317, 11.566], [5.361, 4.76, 13.307], [1.479, 9.53, 17.568], [4.853, 1.322, 18.483], [9.766, 10.692, 17.71], [1.969, 5.75, 14.039], [0.082, 0.583, 13.9], [0.424, 8.298, 11.986], [3.251, 5.59, 17.633], [8.443, 5.055, 13.922], [7.853, 2.929, 13.6]]}, "notes_on_the_results": {"known_limit": "Where our DFT code holds a lanthanide's 4f shell in the core, it uses pslibrary's PAW files with an added f projector. That projector was set by agreement with VASP, so a repeat in VASP isn't wholly independent. "}, "run_times": ["melt and quench of 2 cells with the learned potential PET-MAD, 64 runs (162 atoms): 2,277 to 5,205 s each on 4 vCPUs (AMD EPYC, Intel Xeon).", "r²SCAN relaxation in our DFT code, 122 runs (162 atoms): 187 to 1,549 s each on 16 vCPUs (AMD EPYC, Intel Xeon).", "HSE06 single point in our DFT code, 3 runs (162 atoms): 560 to 1,473 s each on 16 vCPUs (AMD EPYC, Intel Xeon)."]}